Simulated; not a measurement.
{"formula": "PdCr3S6", "space_group": "R-3", "property": "relaxed structure and formation energy", "method": {"name": "r²SCAN", "program": "dft", "known_error": "On magnetic metals in our tests, it missed measured formation enthalpies by 0.08 eV per atom and volumes by 2% on average. Its competing phases and elements may have used any of our builds. Put on one zero, their energies agreed within 0.13 meV per atom in nine of ten, but about one magnetic run in fifty ended in another state."}, "notes": ["A learned potential took the relaxation's first steps, and DFT finished it. No distortion of lower symmetry was looked for, except any that an order of spins or orbitals brings, so the crystal may be unstable against one.", "The hull is built from a list of measured and predicted phases of these elements, in the same method. Most of those were relaxed by a learned potential and then loosely by DFT, which in a few left the potential's cell as it was.", "In our tests the cohesive energies of 22 transition metals missed by 0.4 eV per atom on average, and a compound carries its elements' errors in proportion.", "The states at the Fermi level are averaged over about 0.1 eV.", "A label such as Cr1 counts that element's sites, in the structure's order.", "Our list of phases has no other structure of this formula, so none was compared.", "Without a U, r²SCAN can turn an insulating sulfide or selenide with moments into a metal, as r²SCAN did GaV₄S₈ in our tests, though most such metals had no gap in HSE06 either.", "r²SCAN can give a metal moments that are too large, or that the real one lacks, and can choose the wrong order."], "caution": "Some of these results are doubtful; see the notes after them.", "values": {"formation_energy_eV_per_atom": -0.808, "energy_above_hull_meV_per_atom": 73, "cohesive_energy_eV_per_atom": 4.04, "band_gap_eV": 0.0, "states_at_fermi_level_per_eV_per_atom": 0.38, "unenhanced_sommerfeld_coefficient_mJ_per_K2_per_mol_of_atoms": 0.89, "density_g_per_cm3": 4.28, "volume_Å3_per_atom": 17.64, "magnetic_order": "ferrimagnetic", "kind_of_order_is_decided_in_this_method": false, "net_moment_μB_per_formula_unit": 2.05, "dimensions_of_bonding": 3, "is_polar": false, "nearest_neighbours_Å": {"Cr–S": 2.36, "Pd–S": 2.46}, "neighbours": {"Pd": "6 S at 2.46 Å and 2 Cr at 3.05 Å [PdS₆ octahedron, angles 85 to 95°]", "Cr1": "6 S at 2.39 Å [CrS₆ octahedron]", "Cr2": "6 S (3 at 2.36 and 3 at 2.43 Å) and 1 Pd at 3.05 Å [CrS₆ octahedron, angles 86 to 98°]", "S": "3 Cr (1 at 2.36, 1 at 2.39 and 1 at 2.43 Å) and 1 Pd at 2.46 Å"}, "shortest_distances_of_other_pairs_Å": {"Cr–Cr": 3.44}, "lowest_mixture_of_other_formulas": [{"formula": "Cr2S3", "space_group": "R-3", "share_of_atoms": 0.75, "formation_energy_eV_per_atom": -1.044, "structure_is_from": "the Materials Project"}, {"formula": "PdS2", "space_group": "Pbca", "share_of_atoms": 0.15, "formation_energy_eV_per_atom": -0.344, "structure_is_from": "the Materials Project"}, {"formula": "PdS", "space_group": "P4_2/m", "share_of_atoms": 0.1, "formation_energy_eV_per_atom": -0.467, "structure_is_from": "the Materials Project"}], "energy_above_that_mixture_meV_per_atom": 73}, "structure": {"cell": {"a": 5.947, "c": 17.275}, "sites": [["Pd", "3a", 0, 0, 0], ["Cr", "3b", 0, 0, 0.5], ["Cr", "6c", 0, 0, 0.1763], ["S", "18f", 0.0091, 0.3498, 0.7562]], "relaxed_in": "r²SCAN", "before_relaxation": {"source": "a calculated one from the Alexandria database", "space_group": "R-3", "cell": {"a": 5.959, "c": 17.159}, "sites": [["Pd", "3a", 0, 0, 0], ["Cr", "3b", 0, 0, 0.5], ["Cr", "6c", 0, 0, 0.175], ["S", "18f", 0.0026, 0.3429, 0.7573]]}}, "notes_on_the_results": {"notes": ["In a separate calculation of its elastic constants at 0 K, a strain lowered the structure's energy, so it came out mechanically unstable. These values are for it undistorted.", "Through its 6 S, Pd shares faces with 2 Cr, and corners with 12 Cr. Through its 6 S, Cr1 shares edges with 6 Cr, and corners with 6 Pd. Through its 6 S, Cr2 shares a face with 1 Pd, edges with 6 Cr, and corners with 3 Pd.", "The formation energy is relative to fcc Pd (ferromagnetic in r²SCAN, unlike the real metal; the moments lower that metal by about 10 meV per Pd atom), antiferromagnetic bcc Cr and orthorhombic S₈.", "The magnetic order is undecided, since the lowest states are too close to rank with confidence."]}, "run_times": {"relaxation_and_ground_state": ["The learned potential PET-OMat, first guess at the structure, which DFT may not use (10 atoms): 8 s on 4 vCPUs (AMD EPYC).", "r²SCAN single point, 2 runs (10 atoms): 10 s (320 k-points, light settings) and 13 s (4×4×4 k-mesh, spin-polarised) on 4 vCPUs (AMD EPYC).", "r²SCAN single point, 18 runs (spin-polarised): from 7 s (10 atoms, 320 k-points, light settings) to 60 s (20 atoms, 200 k-points, light settings) on 16 vCPUs (AMD EPYC), summing to 6.1 min.", "r²SCAN relaxation, 4 runs (spin-polarised): from 15 s (10 atoms, 6×6×6 k-mesh, 5 steps) to 39 s (20 atoms, 108 k-points, 9 steps) on 16 vCPUs (AMD EPYC), summing to 91 s.", "r²SCAN single point with band energies, 4 runs (10 atoms, 8×8×8 k-mesh, spin-polarised): from 12 s (bands at 19 k-points) to 20 s (bands at 246 k-points) on 16 vCPUs (AMD EPYC), summing to 59 s.", "Together these used 2.3 vCPU-hours."]}}